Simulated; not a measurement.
{"formula": "C6H6NNaO3S", "space_group": "P2_1/c", "property": "point defect", "of": {"defect": "F on O's site", "site": ["O", "4e", 0.0888, 0.242, 0.4555]}, "method": {"name": "DD-RSH-CAM supercell at one k-point, with the atoms held where r²SCAN+rVV10 left them after a search in PBEsol, and corrected for its size", "program": "VASP 6.6.1, with our DFT code for the band gap and the permittivities, and pydefect 0.10.1 for the correction", "known_error": "Seventeen donors' levels were 0.19 eV from measured ones on average, but the six deeper than 0.1 eV were 0.4 off and the worst 1.7."}, "notes": ["Charges from +1 to −1 were calculated, in a supercell of 144 atoms whose images lie 9.8 Å apart. There, at one mean-value k-point, away from Γ, VASP relaxed 13 defect structures with PBEsol, and then, with r²SCAN+rVV10, the best at each charge that the defect held. A relaxation stops, often at its first step in the second functional, once it is predicted to gain under 4 meV more in the first or 8 meV in the second, and that gain is counted. One that runs out of steps may have up to 50 meV left. The size correction (after Kumagai and Oba) uses a static permittivity of 3.8 to 4.6 by axis. Of three sites it is on the one that is lowest at a charge of +1, by 0.05 and 0.21 eV in PBEsol. Its other charges were started only there, and on another site its levels may differ.", "VASP then ran DD-RSH-CAM on four of the defect's structures and on the perfect cell, with the atoms held. Those are the states that were stable in r²SCAN or might become so, and the hybrid hasn't tested any other charge. The valence-band top is the perfect cell's highest level, moved by r²SCAN's step from its k-point to the true top, and the gap of 6.0 eV is DD-RSH-CAM's by our DFT code. DD-RSH-CAM's share of exact exchange falls from 100% at short range to 38% at long range, which is the inverse of the crystal's electronic permittivity, and is half way between at 0.4 Å.", "Only the nearest neighbours are listed, so longer bonds may be left out.", "In our tests on nine oxides of Zn, Cd or main-group metals, DD-RSH-CAM's gap was always wider than the measured one, by 0.7 eV on average. So this gap may be too wide, and levels may lie nearer one edge or both than is given.", "The remaining notes are on the crystal's structure and ground state.", "The gap in r²SCAN+rVV10 is typically 20 to 30% too narrow, by our tests."], "caution": "Some of these results are doubtful; see the notes after them.", "values": {"host_band_gap_eV": 5.96, "stable_charges": [1, -1], "transition_levels": [{"charges": "+1/-1", "above_valence_band_eV": 3.18, "below_conduction_band_eV": 2.78}]}, "structure": {"cell": {"a": 13.812, "b": 4.894, "c": 11.263, "beta": 98.41}, "sites": [["Na", "4e", 0.054, 0.0163, 0.134], ["C", "4e", 0.2431, 0.4999, 0.8924], ["C", "4e", 0.2557, 0.1759, 0.2969], ["C", "4e", 0.3188, 0.6688, 0.9445], ["C", "4e", 0.3456, 0.1692, 0.2533], ["C", "4e", 0.4081, 0.6682, 0.9017], ["C", "4e", 0.4204, 0.5002, 0.8051], ["O", "4e", 0.0653, 0.6667, 0.8329], ["O", "4e", 0.0888, 0.242, 0.4555], ["O", "4e", 0.1391, 0.7015, 0.043], ["N", "4e", 0.1799, 0.1629, 0.7434], ["H", "4e", 0.1373, 0.0795, 0.7999], ["H", "4e", 0.1965, 0.0245, 0.6826], ["H", "4e", 0.3061, 0.6973, 0.5174], ["H", "4e", 0.3556, 0.1982, 0.6787], ["H", "4e", 0.4673, 0.7027, 0.443], ["H", "4e", 0.4896, 0.4985, 0.7703], ["S", "4e", 0.1257, 0.5327, 0.9353]], "relaxed_in": "r²SCAN+rVV10", "starting_structure": "a measured one from the Crystallography Open Database"}, "ground_state": {"method": "r²SCAN+rVV10", "program": "our DFT code", "energy_above_hull_meV_per_atom": 165, "magnetic_order": "none"}, "notes_on_the_results": {"notes": ["As the Fermi level rises through the gap, the defect's charge goes from +1 to −1. (+1/−1) lies 3.18 eV above the valence-band top and 2.78 eV below the conduction-band bottom. It takes more than one electron at once (negative U), and there the charge 0 lies 0.27 eV higher.", "Counting from the valence-band top, the study from r²SCAN+rVV10's energies, in HSE06's gap of 4.1 eV, has (+1/0) unsettled at 0.85 eV; (0/−1) at 2.72 eV. That puts (0/−1) 1.41 eV below HSE06's conduction-band bottom. That study's energy at a charge of 0 isn't plain r²SCAN's, whose self-interaction tends to spread a carrier. The trapped hole's energy is taken from its orbital, as calculated in the same structure without that carrier.", "At a charge of +1, it has 1 S at 1.60 Å, where O had 1 S at 1.47 Å, and lies 0.3 Å off the site. At a charge of −1, it has 1 H at 1.57 Å, where O had 1 S at 1.47 Å (of which 1 S is now 2.63 Å away), and lies 0.8 Å off the site, and one O atom has moved 1.0 Å away from the defect's site.", "At a charge of −1, DD-RSH-CAM leaves a force of 2.3 eV/Å, net of any in the perfect cell, on an atom, so that state might gain up to some tenths of an eV by relaxing. With self-interaction taken out, the study in r²SCAN traps a hole 2.72 eV from the valence-band top, at a charge of 0. Methods can differ by half an eV or more on such a carrier, even on one structure.", "At a charge of −1 at least one starting structure didn't settle, or rearranged the whole cell, and is left out.", "The remaining notes are on the crystal's structure and ground state.", "Its volume ends 5% smaller than in the measured structure from which it began. The calculation leaves out thermal and zero-point expansion."]}, "run_times": {"this_property": ["Our DFT code, r²SCAN DFPT permittivity and Born charges with their ground state (72 atoms, 12 k-points, further k-points of its own for the field's response): 42 s on 16 vCPUs (AMD EPYC).", "Our DFT code, RPA@r²SCAN dielectric matrix at one q-point with its ground state (72 atoms, 2 k-points, 3,142 empty bands, 100 eV screening cutoff): 6.9 min on 16 vCPUs (AMD EPYC).", "Our DFT code, DD-RSH-CAM single point (72 atoms, 8 k-points): 2.7 min on 32 vCPUs (Intel Xeon).", "Our DFT code, DD-RSH-CAM's screened stand-in single point with band energies (72 atoms, 8 k-points, bands at 5 k-points): 6.0 min on 32 vCPUs (Intel Xeon).", "Our DFT code, r²SCAN single point, 2 runs (72 atoms): 10 s (12 k-points) and 28 s (60 k-points) on 16 vCPUs (AMD EPYC).", "Our DFT code, r²SCAN single point with band energies, 3 runs (72 atoms): from 16 s (30 k-points, bands at 4 k-points) to 30 s (12 k-points, bands at 36 k-points) on 16 vCPUs (AMD EPYC), summing to 76 s.", "Our DFT code, HSE06 single point with band energies (72 atoms, 8 k-points, bands at 5 k-points): 3.6 min on 32 vCPUs (AMD EPYC).", "Our DFT code, r²SCAN DFPT Γ-point phonons, permittivity and Born charges with their ground state (72 atoms, 12 k-points, further k-points of its own for the field's response): 4.0 min on 16 vCPUs (AMD EPYC).", "pydefect, finite-size charge corrections, 41 runs: 3 to 9 s each on 4 vCPUs (AMD EPYC), summing to 3.4 min.", "Its runs, timed or not, include those on the perfect crystal, and the semilocal search for the defect's structures."]}}